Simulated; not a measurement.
{"formula": "Rb3Ir2H9", "space_group": "P6_3/mmc", "property": "Bader charges", "method": {"name": "r²SCAN, with Bader's analysis of the density", "program": "our DFT code", "known_error": "In our tests on over 100 crystals, our DFT code's and VASP's mean charges of an element differed by 0.01 e in the median, and by about 0.3 e at most, in perchlorates, where our DFT code's match a calculation with all the electrons."}, "notes": ["Sites are numbered by element in the order of the structure's list, and are given only where an element's atoms differ by 0.05 e or more.", "A Bader charge is not an oxidation state: in a salt it's usually smaller, and in an alloy it also counts how the atoms share the space.", "Our own script averages the atoms' charges, and gives any maximum of the density on a bond between two like atoms of a non-metal or metalloid to those atoms.", "The values leave out spin–orbit coupling.", "The remaining notes are on the crystal's structure and ground state.", "The gap in r²SCAN is typically 20 to 30% too narrow, by our tests."], "structure": {"cell": {"a": 5.959, "c": 14.922}, "sites": [["Rb", "2b", 0, 0, 0.25], ["Rb", "4f", "1/3", "2/3", 0.0859], ["Ir", "4f", "1/3", "2/3", 0.6656], ["H", "6h", 0.5347, 0.0694, 0.25], ["H", "12k", 0.2152, 0.4304, 0.5952]], "relaxed_in": "r²SCAN", "starting_structure": "a calculated one from the Alexandria database"}, "values": {"mean_charges_e": {"Rb": 0.83, "Ir": 0.13, "H": -0.31}, "charges_of_unlike_sites_e": {"H1": -0.35, "H2": -0.28}, "mean_basin_volumes_Å3": {"Rb": 29.0, "Ir": 21.4, "H": 9.9}}, "ground_state": {"method": "r²SCAN", "program": "our DFT code", "energy_above_hull_meV_per_atom": 0, "magnetic_order": "none"}, "notes_on_the_results": {"notes": ["The basins leave out 4% of the cell, where the density is under 0.001 electrons per bohr³."]}, "run_times": {"this_property": ["Our DFT code, r²SCAN single point with Bader charges (28 atoms, 147 k-points): 13 s on 16 vCPUs (Intel Xeon)."]}}